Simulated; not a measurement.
{"formula": "Sr2YNi9", "space_group": "R-3m", "property": "relaxed structure and formation energy", "method": {"name": "r²SCAN", "program": "dft", "known_error": "On magnetic metals in our tests, it missed measured formation enthalpies by 0.08 eV per atom and volumes by 2% on average. Its competing phases and elements may have used any of our builds. Put on one zero, their energies agreed within 0.13 meV per atom in nine of ten, but about one magnetic run in fifty ended in another state."}, "notes": ["A learned potential took the relaxation's first steps, and DFT finished it. No distortion of lower symmetry was looked for, except any that an order of spins or orbitals brings, so the crystal may be unstable against one.", "The hull is built from a list of measured and predicted phases of these elements, in the same method. Most of those were relaxed by a learned potential and then loosely by DFT, which in a few left the potential's cell as it was.", "In our tests the cohesive energies of 22 transition metals missed by 0.4 eV per atom on average, and a compound carries its elements' errors in proportion.", "The states at the Fermi level are averaged over about 0.1 eV.", "A label such as Ni1 counts that element's sites, in the structure's order.", "Our list of phases has no other structure of this formula, so none was compared.", "r²SCAN can give a metal moments that are too large, or that the real one lacks, and can choose the wrong order."], "caution": "Some of these results are doubtful; see the notes after them.", "values": {"formation_energy_eV_per_atom": -0.082, "energy_above_hull_meV_per_atom": 84, "cohesive_energy_eV_per_atom": 4.21, "band_gap_eV": 0.0, "states_at_fermi_level_per_eV_per_atom": 0.62, "unenhanced_sommerfeld_coefficient_mJ_per_K2_per_mol_of_atoms": 1.46, "density_g_per_cm3": 7.36, "volume_Å3_per_atom": 14.9, "magnetic_order": "ferromagnetic", "kind_of_order_is_decided_in_this_method": false, "net_moment_μB_per_formula_unit": 2.53, "dimensions_of_bonding": 3, "is_polar": false, "nearest_neighbours_Å": {"Ni–Ni": 2.38, "Y–Ni": 2.88, "Sr–Ni": 2.95}, "neighbours": {"Sr": "12 Ni (9 at 2.95 and 3 at 3.24 Å), 3 Sr at 3.16 Å and 1 Y at 3.50 Å", "Y": "18 Ni (6 at 2.88 and 12 at 3.14 Å) and 2 Sr at 3.50 Å", "Ni1": "6 Ni at 2.65 Å and 6 Sr at 2.95 Å [icosahedron]", "Ni2": "9 Ni (3 at 2.38, 3 at 2.41 and 3 at 2.88 Å) and 3 Y at 2.88 Å", "Ni3": "7 Ni at 2.38 to 2.65 Å, 3 Sr (2 at 2.95 and 1 at 3.24 Å) and 2 Y at 3.14 Å [icosahedron]"}, "lowest_mixture_of_other_formulas": [{"formula": "YNi5", "space_group": "P6/mmm", "share_of_atoms": 0.5, "formation_energy_eV_per_atom": -0.292, "structure_is_from": "the Materials Project"}, {"formula": "Sr2Ni3", "space_group": "P-3m1", "share_of_atoms": 0.417, "formation_energy_eV_per_atom": -0.048, "structure_is_from": "OQMD"}, {"formula": "Ni", "share_of_atoms": 0.083}], "energy_above_that_mixture_meV_per_atom": 84}, "structure": {"cell": {"a": 4.985, "c": 24.922}, "sites": [["Sr", "6c", 0, 0, 0.1403], ["Y", "3a", 0, 0, 0], ["Ni", "3b", 0, 0, 0.5], ["Ni", "6c", 0, 0, 0.3322], ["Ni", "18h", 0.1648, 0.8352, 0.4102]], "relaxed_in": "r²SCAN", "before_relaxation": {"source": "a calculated one from the Alexandria database", "space_group": "R-3m", "cell": {"a": 5.045, "c": 25.06}, "sites": [["Sr", "6c", 0, 0, 0.1403], ["Y", "3a", 0, 0, 0], ["Ni", "3b", 0, 0, 0.5], ["Ni", "6c", 0, 0, 0.3323], ["Ni", "18h", 0.1648, 0.8352, 0.4107]]}}, "notes_on_the_results": {"notes": ["The formation energy is relative to fcc Sr (ferromagnetic in r²SCAN, unlike the real metal; the moments lower that metal by about 8 meV per Sr atom), hcp Y (ferromagnetic in r²SCAN, unlike the real metal; the moments lower that metal by about 40 meV per Y atom) and ferromagnetic fcc Ni.", "The magnetic order is undecided, since the lowest states are too close to rank with confidence."]}, "run_times": {"relaxation_and_ground_state": ["The learned potential PET-OMat, first guess at the structure, which DFT may not use (12 atoms): 8 s on 4 vCPUs (Intel Xeon).", "r²SCAN single point, 7 runs (12 atoms): from 12 s (64 k-points, spin-polarised) to 84 s (256 k-points, spin-polarised, light settings) on 4 vCPUs (Intel Xeon), summing to 4.9 min.", "r²SCAN single point, 21 runs (spin-polarised): from 19 s (12 atoms, 500 k-points) to 1.8 min (12 atoms, 256 k-points, light settings) on 16 vCPUs (Intel Xeon), summing to 16 min.", "r²SCAN relaxation (12 atoms, 256 k-points, spin-polarised, 5 steps): 26 s on 16 vCPUs (Intel Xeon).", "r²SCAN single point (12 atoms, 256 k-points, spin-polarised, light settings): 4.3 min on 4 vCPUs (Intel Xeon).", "r²SCAN single point, 9 runs (spin-polarised, light settings): from 70 s (12 atoms, 256 k-points) to 14 min (24 atoms, 128 k-points) on 16 vCPUs (Intel Xeon), summing to 58 min.", "r²SCAN single point with band energies (12 atoms, 512 k-points, bands at 150 k-points, spin-polarised): 32 s on 16 vCPUs (Intel Xeon).", "Together these used 20 vCPU-hours."]}}